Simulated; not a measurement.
{"formula": "CdCO3", "space_group": "R-3c", "property": "the elastic constants, and the bulk, shear and Young's moduli", "method": {"name": "small strains, starting from the crystal as relaxed in vdW-DF-cx", "program": "VASP 6.6.1", "run_in": "vdW-DF-cx", "as_run": ["VASP strained the relaxed crystal, in vdW-DF-cx."], "by_quantity": ["bulk modulus: vdW-DF-cx, Hill's mean"], "in_general": "The cell is strained slightly along each independent direction, its atoms are relaxed, and the elastic constants are read from the stresses, in the ground state's own method and magnetic order. The moduli are Hill's means for a dense polycrystal at 0 K. They say how a perfect crystal gives at first, and nothing of when it yields or breaks. Our DFT code, VASP or ABINIT gives the forces and stresses, and our own scripts fit the constants to them. Outside our DFT code they also relax the atoms, and they correct VASP's stress for its cutoff."}, "notes": ["VASP strained the relaxed crystal, in vdW-DF-cx."], "structure": {"cell": {"a": 4.961, "c": 16.135}, "sites": [["Cd", "6b", 0, 0, 0], ["C", "6a", 0, 0, 0.25], ["O", "18e", 0.2611, 0, 0.25]], "relaxed_in": "vdW-DF-cx", "starting_structure": "a measured one from the Crystallography Open Database"}, "values": {"bulk_modulus_in_GPa": 101, "shear_modulus_in_GPa": 35, "Young's_modulus_in_GPa": 93}, "notes_on_the_results": {"notes": ["Elastic constants in GPa (atoms relaxed under strains of about 1%, x along a and y in the plane of a and b): C₁₁ = 186, C₁₂ = 97.2, C₁₃ = 77.3, C₃₃ = 99.6, C₄₄ = 34.8, C₁₄ = 14.4.", "A polycrystal, by Hill's mean: bulk modulus 101 GPa, shear modulus 34.6 GPa, Young's modulus 93.1 GPa, Poisson's ratio 0.35."]}, "run_times": {"this_calculation": ["The learned potential PET-OMat, finite-difference Hessian to precondition DFT's relaxation, 5 runs (10 atoms): 4 to 7 s each on 4 vCPUs (AMD EPYC), summing to 30 s.", "VASP, vdW-DF-cx relaxation in a fixed cell for the elastic constants, 5 runs (10 atoms, 196 k-points): from 39 s (1 step) to 4.2 min (3 steps) on 16 vCPUs, summing to 12 min.", "Together these used 3.2 vCPU-hours."]}}